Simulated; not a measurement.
{"formula": "HgSb4S8", "space_group": "C2/c", "property": "a calculation that gave no result", "of": "the gap and the moments in HISS, a hybrid with two range separations", "method": {"name": "a middle-range hybrid, starting from the crystal as relaxed in r²SCAN+rVV10", "program": "dft", "in_general": "HISS has exact exchange only at middle range (Lucero et al., 2012). Spin–orbit coupling and zero-point motion are left out. Allowing for those, in our tests it usually beat HSE06 in main-group semiconductors above 1.5 eV (tetrahedral ones mostly within 0.3), copper and silver halides, and wide-gap ionic crystals, though there it stays too narrow. Narrower gaps were too wide, and transition-metal oxides' by up to 3 eV. The DFT code gives the levels and the moments, and our own scripts find the band edges among them."}, "notes": ["Its times may leave out other runs that it had begun."], "structure": {"cell": {"a": 21.714, "b": 3.926, "c": 30.305, "beta": 104.1}, "sites": [["Hg", "4a", 0, 0, 0], ["Hg", "4e", 0, 0.5022, 0.25], ["Sb", "8f", 0.0745, 0.0202, 0.8693], ["Sb", "8f", 0.0746, 0.4828, 0.1193], ["Sb", "8f", 0.2142, 0.4727, 0.0423], ["Sb", "8f", 0.2142, 0.0449, 0.7921], ["S", "8f", 0.0387, 0.0023, 0.672], ["S", "8f", 0.0387, 0.4982, 0.4221], ["S", "8f", 0.0924, -0.0022, 0.5596], ["S", "8f", 0.0923, 0.4999, 0.3096], ["S", "8f", 0.1822, 0.4846, 0.2286], ["S", "8f", 0.1823, 0.0059, 0.9787], ["S", "8f", 0.2225, 0.0103, 0.6486], ["S", "8f", 0.2224, 0.4933, 0.8986]], "relaxed_in": "r²SCAN+rVV10", "starting_structure": "a measured one from the Crystallography Open Database"}, "notes_on_the_results": {"notes": ["The run of HISS didn't finish."]}, "run_times": {"this_calculation": ["HISS single point with band energies, unfinished (52 atoms, 12 k-points, bands at 3 k-points): 10 h on 32 vCPUs (Intel Xeon)."]}}